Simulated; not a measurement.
{"formula": "Li4Ga3Si3O12Br", "space_group": "P-43n", "property": "electronic permittivity and Born charges", "method": {"name": "HSE06 perturbation theory, with the ions held, on the structure from r²SCAN", "program": "dft", "known_error": "In our tests of HSE06 on 19 crystals without moments, the electronic permittivity was typically 2% from the measured one, and at worst 35% too low."}, "notes": ["The indices and the reflectance, at normal incidence, hold well below the gap and above the vibrations, and the polarisability is by Clausius and Mossotti's relation.", "Tensors have x along a and y in the plane of a and b, and a Born tensor is that of the atom at its site's listed position, with a row for each direction of the field.", "The structure's stability wasn't tested in HSE06.", "The remaining notes are on the crystal's structure and ground state.", "The gap in r²SCAN is typically 20 to 30% too narrow, by our tests."], "values": {"electronic_permittivity": 2.5, "refractive_index": 1.58, "principal_refractive_indices": [1.583, 1.583, 1.583], "birefringence": 0.0, "reflectance_below_the_gap": 0.051, "electronic_polarisability_Å3_per_formula_unit": 24.9, "electronic_permittivity_tensor": [[2.5, 0, 0], [0, 2.5, 0], [0, 0, 2.5]], "born_charges_e": [{"site": "Li", "mean": 1.08, "tensor": [[1.08, 0.03, 0.02], [0.02, 1.08, 0.03], [0.03, 0.02, 1.08]]}, {"site": "Ga", "mean": 2.73, "tensor": [[3.03, 0, 0], [0, 2.58, 0.23], [0, -0.23, 2.58]]}, {"site": "Si", "mean": 3.04, "tensor": [[3.33, 0, 0], [0, 2.9, -0.44], [0, 0.44, 2.9]]}, {"site": "O", "mean": -1.72, "tensor": [[-1.5, 0.08, 0.03], [0.24, -1.82, -0.62], [0.06, -0.66, -1.84]]}, {"site": "Br", "mean": -1.0}]}, "structure": {"cell": {"a": 8.551}, "sites": [["Li", "8e", 0.1785, 0.1785, 0.1785], ["Ga", "6c", 0.25, 0.5, 0], ["Si", "6d", 0.25, 0, 0.5], ["O", "24i", 0.0967, 0.3725, 0.6464], ["Br", "2a", 0, 0, 0]], "relaxed_in": "r²SCAN", "starting_structure": "a calculated one from the Materials Project"}, "ground_state": {"method": "r²SCAN", "program": "dft", "energy_above_hull_meV_per_atom": 0, "magnetic_order": "none"}, "run_times": {"this_property": ["HSE06 single point (46 atoms, 4 k-points): 13 s on 16 vCPUs (AMD EPYC).", "HSE06 DFPT permittivity and Born charges with their ground state (46 atoms, 4 k-points, further k-points of its own for the field's response): 84 s on 16 vCPUs (AMD EPYC).", "Together these used 26 vCPU-minutes."]}}